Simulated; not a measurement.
{"formula": "ZrTiInN", "space_group": "P-3m1", "property": "surface energy and work function", "of": {"face": "(1 0 -1 1)", "terminations": ["Zr, with N at 1.15 Å beneath it as cut", "In, with Ti at 0.46 Å and N at 1.17 Å beneath it as cut"]}, "method": {"name": "r²SCAN on a slab", "program": "dft", "known_error": "In our r²SCAN tests, work functions were 0.2 eV too low on average and up to 0.7 (37 faces of 16 crystals), and five elements' mean surface energies within 21% of measurement; compounds' are untested."}, "notes": ["The surface stress is rough: in our test on one face of a metal, it went from 0.8 to 1.9 N/m with the mesh and the thickness.", "The cut isn't flat, but goes round some atoms.", "The cut breaks 12.8 Ti–Ti (2.79 to 3.19 Å), 12.8 Zr–Zr (3.17 to 3.19 Å), 8.5 In–In (3.19 Å), 6.4 Zr–In (3.13 Å), 4.3 Ti–In (3.00 Å), 4.3 Ti–N (2.12 Å) and 4.3 Zr–N (2.25 Å) bonds per nm², for the two new faces together.", "The slab's two sides differ, so its energy and stress are their means, and any pair of numbers is in the order of the terminations.", "The slab is bare and stoichiometric. A learned potential (PET-OMat) chose its cut and starting positions, from which r²SCAN relaxed it, with its middle held. A reconstruction may have been missed, and no other thickness was tried."], "values": {"mean_surface_energy_J_per_m2": 1.62, "work_function_eV": [3.45, 3.96], "mean_tensile_surface_stress_averaged_over_directions_N_per_m": 2.2, "outer_atoms_move_out_from_slab_middle_A": [{"Zr": -0.14}, {"In": -0.02}]}, "structure": {"cell": {"a": 3.194, "c": 14.449}, "sites": [["Zr", "2d", "1/3", "2/3", 0.0893], ["Ti", "2d", "1/3", "2/3", 0.4277], ["In", "2d", "1/3", "2/3", 0.736], ["N", "1a", 0, 0, 0], ["N", "1b", 0, 0, 0.5]], "relaxed_in": "r²SCAN", "starting_structure": "a calculated one, made by putting other elements into a structure from the Materials Project or the Crystallography Open Database and relaxing it with the learned potential PET-OMat", "slab": {"atoms": 32, "thickness_A": 10.9, "surface_cell": {"a": 3.19, "b": 14.8, "gamma": 83.8}}}, "ground_state": {"method": "r²SCAN", "program": "dft", "energy_above_hull_meV_per_atom": 27, "magnetic_order": "none"}, "notes_on_the_results": {"notes": ["Another cut of this face gives 1.59 J/m²."]}, "run_times": {"this_property": ["The learned potential PET-OMat, first guess at the structure, which DFT may not use (8 atoms): 9 s on 4 vCPUs (Intel Xeon).", "The learned potential PET-OMat, screening and relaxations of candidate slabs, 3 runs (at most 112 atoms): from 25 s (1 face) to 5.3 min (14 faces) on 16 vCPUs, summing to 7.0 min.", "r²SCAN relaxation in a fixed cell (32 atoms, 36 k-points, cell with vacuum, 6 steps): 71 s on 16 vCPUs (Intel Xeon).", "r²SCAN relaxation in a fixed cell (8 atoms, 144 k-points, cell with vacuum, 4 steps): 12 s on 4 vCPUs (AMD EPYC 9R45).", "r²SCAN single point, 5 runs: from 20 s (8 atoms, 1,445 k-points) to 2.1 min (8 atoms, 1,632 k-points) on 4 vCPUs, summing to 5.5 min.", "r²SCAN relaxation in a fixed cell (8 atoms, 144 k-points, cell with vacuum, 5 steps): 35 s on 4 vCPUs (Intel Xeon).", "r²SCAN relaxation in a fixed cell, 2 runs (cell with vacuum, 6 steps): 73 s (32 atoms, 36 k-points) and 96 s (64 atoms, 24 k-points) on 16 vCPUs (AMD EPYC).", "r²SCAN single point (8 atoms, 289 k-points, cell with vacuum): 35 s on 4 vCPUs (Intel Xeon).", "r²SCAN single point, 3 runs: from 52 s (8 atoms, 1,632 k-points) to 2.5 min (32 atoms, 68 k-points, cell with vacuum) on 16 vCPUs (Intel Xeon), summing to 5.2 min.", "Together these used 4.8 vCPU-hours.", "These runs were for 5 cuts of its faces together."]}}